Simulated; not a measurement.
{"formula": "BaRh3Ge2", "space_group": "Imma", "property": "Bader charges", "method": {"name": "r²SCAN, with Bader's analysis of the density", "program": "our DFT code", "known_error": "In our tests on over 100 crystals, our DFT code's and VASP's mean charges of an element differed by 0.01 e in the median, and by about 0.3 e at most, in perchlorates, where our DFT code's match a calculation with all the electrons."}, "notes": ["A Bader charge is not an oxidation state: in a salt it's usually smaller, and in an alloy it also counts how the atoms share the space.", "Our own script averages the atoms' charges, and gives any maximum of the density on a bond between two like atoms of a non-metal or metalloid to those atoms.", "Electrons between the atoms, as in an electride, count as an atom's unless the density has a maximum there."], "values": {"mean_charges_e": {"Ba": 1.25, "Rh": -0.54, "Ge": 0.18}, "mean_basin_volumes_Å3": {"Ba": 23.1, "Rh": 18.9, "Ge": 14.6}}, "structure": {"cell": {"a": 7.313, "b": 10.18, "c": 5.864}, "sites": [["Ba", "4e", 0, 0.25, 0.728], ["Rh", "4c", 0.25, 0.25, 0.25], ["Rh", "8f", 0.2736, 0, 0], ["Ge", "8h", 0, 0.0809, 0.2176]], "relaxed_in": "r²SCAN", "starting_structure": "a calculated one, made by putting other elements into a structure from the Materials Project or the Crystallography Open Database and relaxing it with the learned potential PET-OMat"}, "ground_state": {"method": "r²SCAN", "program": "our DFT code", "energy_above_hull_meV_per_atom": 0, "magnetic_order": "none"}, "run_times": {"this_property": ["Our DFT code, r²SCAN single point with Bader charges (12 atoms, 576 k-points): 34 s on 16 vCPUs (Intel Xeon)."]}}